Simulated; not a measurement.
{"formula": "Y6AuSb2", "space_group": "P-62m", "property": "electric field gradients and quadrupole couplings", "method": {"name": "r²SCAN+rVV10", "program": "dft", "known_error": "These runs use the DFT code's usual PAW data, as the ground state did."}, "notes": ["The gradients are for atoms at rest. Vzz is the tensor's principal value of largest size. A coupling is the size of eQVzz/h, for the isotope's tabulated quadrupole moment Q (Stone, IAEA, INDC(NDS)-0833, 2021). A site's number counts its element's sites in the structure's order.", "Spin–orbit coupling is left out, which can move the gradients at and beside Au and Sb. In our tests it moved some heavy elements' by next to nothing, and Bi's in Bi₂Se₃ by over half.", "The gradients are those of the magnetic state, whose order, uneven filling of the orbitals or slight distortion can give a site a gradient or an asymmetry that the structure's symmetry forbids. Where it makes a site's atoms differ, the largest is given. An NQR line leaves out the hyperfine field of that order, which would split it.", "The remaining notes are on the crystal's structure and ground state.", "r²SCAN+rVV10 can give a metal moments that are too large, or that the real one lacks, and can choose the wrong order."], "caution": "Some of these results are doubtful; see the notes after them.", "values": {"sites": {"Y1": {"Vzz_1e21_V_per_m2": -2.67, "asymmetry": 0.39}, "Y2": {"Vzz_1e21_V_per_m2": 3.41, "asymmetry": 0.15}, "Au": {"Vzz_1e21_V_per_m2": 15.4, "asymmetry": 0.0, "Vzz_axis": "along c", "isotope": "197Au", "quadrupole_coupling_size_MHz": 203, "highest_NQR_line_MHz": 102}, "Sb": {"Vzz_1e21_V_per_m2": -1.53, "asymmetry": 0.0, "isotope": "121Sb", "quadrupole_coupling_size_MHz": 20.1, "highest_NQR_line_MHz": 6.02}}}, "structure": {"cell": {"a": 8.287, "c": 4.194}, "sites": [["Y", "3f", 0.4066, 0, 0], ["Y", "3g", 0.7531, 0, 0.5], ["Au", "1a", 0, 0, 0], ["Sb", "2d", "1/3", "2/3", 0.5]], "relaxed_in": "r²SCAN+rVV10", "starting_structure": "a calculated one from the Alexandria database"}, "ground_state": {"method": "r²SCAN+rVV10", "program": "dft", "energy_above_hull_meV_per_atom": 7, "magnetic_order": "ferromagnetic"}, "notes_on_the_results": {"notes": ["By Löwdin's projections in the DFT code, Au's d orbitals hold 9.47 electrons, and dxy + dx²−y² − (dxz + dyz)/2 − dz² is +0.04, with z along the axis of Vzz. These counts move charge from anions to cations, so they compare only between sites with like neighbours, and to about 0.03 electron. A positive imbalance makes Vzz more positive, but uneven p orbitals, which aren't counted, often outweigh it.", "The gradient at Au is less sure than the known error says. Those of linear gold(I) were 11 to 38% too small, and those of square-planar gold(III) up to 1.9 mm/s off, most of all where the measured one is near zero.", "At Y1, Y2 and Sb, a coarser mesh of k-points may change the gradient by up to a quarter, or by 0.04 × 10²¹ V/m² where it is small."]}, "run_times": {"this_property": ["r²SCAN+rVV10 single point with electric field gradients (9 atoms, 2,000 k-points, spin-polarised): 89 s on 16 vCPUs (Intel Xeon).", "r²SCAN+rVV10 single point with electric field gradients on a coarser k-mesh as a check (9 atoms, 960 k-points, spin-polarised): 7.7 min on 4 vCPUs (Intel Xeon).", "r²SCAN+rVV10 single point (9 atoms, 432 k-points, spin-polarised): 53 s on 16 vCPUs (AMD EPYC).", "Together these used 69 vCPU-minutes."]}}